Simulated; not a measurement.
{"formula": "La2RuAl", "space_group": "Cm", "property": "plasma frequency and Fermi velocity", "method": {"name": "r²SCAN", "program": "The DFT code and BoltzTraP2 26.3.1", "known_error": "In our tests on 28 metals, its plasma frequencies missed the measured ones by 13% in the median and were mostly too high, most of all in the magnets Fe and FeSn, at 1.7 and 2.6 times the measured."}, "notes": ["BoltzTraP2 interpolated the bands from 1357 irreducible k-points. The sums over the Fermi surface are at 300 K, without spin–orbit coupling. The plasma frequency is Drude's, unscreened. All electrons are taken to have one mean free path λ, which isn't calculated. Correlations that make electrons heavier are left out.", "These are the figures of the magnetic order that is given, and can change much with that order."], "caution": "The crystal's structure or ground state is in some doubt; see the notes after the results.", "structure": {"cell": {"a": 8.466, "b": 3.881, "c": 7.583, "beta": 108.33}, "sites": [["La", "2a", 0, 0, 0], ["La", "2a", 0.1518, 0, 0.5366], ["Ru", "2a", 0.4748, 0, 0.2646], ["Al", "2a", 0.7777, 0, 0.2694]], "relaxed_in": "r²SCAN", "starting_structure": "a calculated one from the Alexandria database"}, "values": {"plasma_frequency_eV": 2.17, "rms_fermi_velocity_1e5_m_per_s": 2.55, "resistivity_times_mean_free_path_1e-16_ohm_m2": 29.0, "lowest_plasma_frequency_eV": 1.8, "highest_plasma_frequency_eV": 2.37, "resistivity_times_mean_free_path_along_best_axis_1e-16_ohm_m2": 23.8, "resistivity_times_mean_free_path_along_worst_axis_1e-16_ohm_m2": 41.3, "spin_polarisation_of_current_percent": -3}, "ground_state": {"method": "r²SCAN", "program": "dft", "energy_above_hull_meV_per_atom": 100, "magnetic_order": "ferromagnetic", "kind_of_order_is_decided_in_this_method": false}, "notes_on_the_results": {"notes": ["The plasma frequency is 2.37 eV along b, 2.30 at 16° from [101] and 1.80 at 9° from [10−1], with a root mean square of 2.17.", "The resistivity times λ is 23.8 × 10⁻¹⁶ Ω m² along b, 26.9 at 8° from [101] and 41.3 along [10−1], with a harmonic mean of 29.0.", "The mean plasma frequency is 1.51 eV for the majority spin and 1.56 eV for the minority spin, which add in squares. In these sums the two spins have 0.42 and 0.39 states per eV and atom, with root-mean-square velocities of 2.46 and 2.64 × 10⁵ m/s. With one relaxation time, the current's spin polarisation is 3%, in favour of the minority spin.", "The remaining notes are on the crystal's structure and ground state.", "Another structure of this formula, one built by analogy with a form of Ce₂RuAl, in space group P6_3cm, lies 69 meV per atom below the crystal.", "The magnetic order is undecided, since the lowest states are too close to rank with confidence. DFT often gives a metal weak moments that the real one lacks, so this one's may not be real."]}, "run_times": {"this_property": ["r²SCAN single point with band energies, 5 runs (4 atoms, 1,944 k-points, spin-polarised): from 1.7 min (bands at 320 k-points) to 2.4 min (bands at 514 k-points) on 16 vCPUs (Intel Xeon), summing to 10 min.", "BoltzTraP2, band interpolation and Boltzmann transport, 3 runs (4 atoms, 7 bands): from 3 s (184 irreducible k-points) to 7 s (1,357 irreducible k-points) on 4 vCPUs (AMD EPYC), summing to 13 s.", "Together these used 2.8 vCPU-hours."]}}